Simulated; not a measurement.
{"formula": "TaMnGe", "space_group": "P-62m", "property": "surface energy and work function", "of": {"face": "(1 0 -1 0)", "terminations": ["half a plane of Mn, with Ge at 0.46 Å beneath it as cut", "half a plane of Mn, with TaMnGe at 1.45 Å beneath it as cut"]}, "method": {"name": "r²SCAN on a slab", "program": "dft", "known_error": "In our r²SCAN tests on four faces of Fe and Ni, work functions were 0.25 to 1.0 eV too low, and Fe's mean surface energy matched measurement; other magnets' are untested."}, "notes": ["The slab was started in the crystal's magnetic order, and no other was tried at the face.", "The surface stress is rough: in our test on one face of a metal, it went from 0.8 to 1.9 N/m with the mesh and the thickness.", "The moments are sizes, for each element's outermost atoms, however deep those lie. Each is within a sphere whose radius is about 0.4 of its atom's shortest bond, so a change in that bond at the face changes the value by that alone.", "The cut leaves half of one plane on each side, and a face that ends in a whole plane can have very different values.", "The slab's two sides differ, so its energy and stress are their means, and any pair of numbers is in the order of the terminations.", "The slab is bare and stoichiometric. A learned potential (PET-OMat) chose its cut and starting positions, from which r²SCAN relaxed it, with its middle held. A reconstruction may have been missed, and no other thickness was tried.", "The values leave out spin–orbit coupling.", "The remaining notes are on the crystal's structure and ground state.", "A non-collinear magnetic order, of which none was calculated, may be lower.", "r²SCAN can give a metal moments that are too large, or that the real one lacks, and can choose the wrong order.", "r²SCAN's large moments on Mn made several metals' volumes over 5% too large in our tests."], "caution": "The crystal's structure or ground state is in some doubt; see the notes after the results.", "structure": {"cell": {"a": 6.597, "c": 3.576}, "sites": [["Ta", "3f", 0.4116, 0, 0], ["Mn", "3g", 0.7469, 0, 0.5], ["Ge", "1a", 0, 0, 0], ["Ge", "2d", "1/3", "2/3", 0.5]], "relaxed_in": "r²SCAN", "starting_structure": "a calculated one from the Materials Project", "slab": {"atoms": 36, "thickness_A": 11.4, "surface_cell": {"a": 3.58, "b": 13.2, "gamma": 90.0}}}, "values": {"mean_surface_energy_J_per_m2": 2.14, "work_function_eV": [4.23, 4.04], "mean_tensile_surface_stress_averaged_over_directions_N_per_m": 1.9, "outer_atoms_move_out_from_slab_middle_A": [{"Mn": 0.09}, {"Mn": 0.06}], "moment_within_spheres_of_topmost_atoms_μB": [{"Mn": 4.05}, {"Mn": 4.19}], "their_moment_within_spheres_in_the_crystal_μB": [{"Mn": 3.02}, {"Mn": 3.02}]}, "ground_state": {"method": "r²SCAN", "program": "dft", "energy_above_hull_meV_per_atom": 0, "magnetic_order": "ferrimagnetic", "kind_of_order_is_decided_in_this_method": false}, "notes_on_the_results": {"notes": ["The cut breaks 21.2 Ta–Mn (2.85 to 2.99 Å), 12.7 Mn–Ge (2.45 to 2.51 Å), 12.7 Ta–Ge (2.68 to 2.73 Å), 8.5 Ta–Ta (3.44 to 3.48 Å) and 4.2 Mn–Mn (2.88 Å) bonds per nm², for the two new faces together.", "Another cut of this face gives 2.08 J/m², as the mean of its two sides.", "Another cut of this face gives 2.2 J/m², as the mean of its two sides.", "The remaining notes are on the crystal's structure and ground state.", "The magnetic order is undecided, since most of the net moment is that of Mn spins, alone or in chains or layers, on which the other spins' couplings largely cancel, and no order was obtained that differs only in that these alternate.", "In its magnetic order, a distortion shifts atoms by up to 0.02 Å, which is averaged out in the structure that is given."]}, "run_times": {"this_property": ["The learned potential PET-OMat, first guess at the structure, which DFT may not use (9 atoms): 10 s on 4 vCPUs (Intel Xeon).", "The learned potential PET-OMat, screening and relaxations of candidate slabs, 3 runs (at most 96 atoms): from 37 s (1 face) to 3.3 min (10 faces) on 16 vCPUs (AMD EPYC), summing to 4.9 min.", "r²SCAN relaxation in a fixed cell, 5 runs (spin-polarised, cell with vacuum): from 79 s (18 atoms, 66 k-points, 6 steps) to 4.6 min (36 atoms, 33 k-points, 9 steps) on 16 vCPUs (AMD EPYC), summing to 14 min.", "r²SCAN single point, 8 runs (spin-polarised): from 33 s (9 atoms, 1,539 k-points) to 4.0 min (36 atoms, 80 k-points, cell with vacuum) on 16 vCPUs (AMD EPYC), summing to 19 min.", "r²SCAN single point (9 atoms, 1,728 k-points, spin-polarised): 2.1 min on 4 vCPUs (AMD EPYC 9R45).", "Together these used 10 vCPU-hours.", "These runs were for 5 cuts of its faces together."]}}